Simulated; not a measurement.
{"formula": "MgSeO4", "space_group": "Cmcm", "property": "point defect", "of": {"defect": "Al on Mg's site"}, "method": {"name": "HSE06 supercell at one k-point, with the atoms held where r²SCAN left them after a search in PBEsol, and corrected for its size", "program": "VASP 6.6.1, with our DFT code for the band gap and the permittivities, and pydefect 0.10.1 for the correction", "known_error": "Twenty donors' levels were 0.13 eV from measured ones on average, but the eight deeper than 0.1 eV were 0.3 off and the worst 1.2."}, "notes": ["Charges from +1 to −1 were calculated, in a supercell of 96 atoms whose images lie 10.9 Å apart. There, at one mean-value k-point, away from Γ, VASP relaxed 13 defect structures with PBEsol, and then, with r²SCAN, the best at each charge that the defect held. A relaxation stops, often at its first step in the second functional, once it is predicted to gain under 4 meV more in the first or 8 meV in the second, and that gain is counted. One that runs out of steps may have up to 50 meV left. The size correction (after Kumagai and Oba) uses a static permittivity of 5.5 to 9.4 by axis.", "Only the nearest neighbours are listed, so longer bonds may be left out.", "The remaining notes are on the crystal's structure and ground state.", "The gap in r²SCAN is typically 20 to 30% too narrow, by our tests."], "caution": "Some of these results are doubtful; see the notes after them.", "values": {"host_band_gap_eV": 5.34, "stable_charges": [1, -1], "further_charges_may_be_stable": true, "transition_levels": [{"charges": "+1/-1", "above_valence_band_eV": 4.3, "below_conduction_band_eV": 1.04}]}, "structure": {"cell": {"a": 5.441, "b": 8.197, "c": 6.504}, "sites": [["Mg", "4a", 0, 0, 0], ["Se", "4c", 0, 0.3517, 0.25], ["O", "8f", 0, 0.2444, 0.0406], ["O", "8g", 0.2472, 0.4717, 0.25]], "relaxed_in": "r²SCAN", "starting_structure": "a calculated one from the Materials Project"}, "ground_state": {"method": "r²SCAN", "program": "our DFT code", "energy_above_hull_meV_per_atom": 0, "magnetic_order": "none"}, "notes_on_the_results": {"notes": ["VASP then ran HSE06 on three of the defect's structures and on the perfect cell, with the atoms held. Those are the states that were stable in r²SCAN or might become so, and the hybrid hasn't tested any other charge. The valence-band top is the perfect cell's highest level, moved by r²SCAN's step from its k-point to the true top, and the gap of 5.3 eV is HSE06's by our DFT code.", "As the Fermi level rises through the gap, the defect's charge goes from +1 to −1. (+1/−1) lies 4.30 eV above the valence-band top and 1.04 eV below the conduction-band bottom. It takes more than one electron at once, but there the charge 0 lies 0.04 eV higher, so near that a negative U isn't shown.", "Counting from the valence-band top, the study from r²SCAN's energies, in the same gap, has (+1/0) at 3.42 eV; (0/−1) unsettled at 5.00 eV. That study's energy at a charge of 0 isn't plain r²SCAN's, whose self-interaction tends to spread a carrier. The trapped electron's energy is taken from its orbital, as calculated in the same structure without that carrier. Not all of that study's levels are settled.", "At a charge of +1, it has 6 O at 1.87 to 1.99 Å, where Mg had 6 O at 2.02 to 2.14 Å. At a charge of −1, it has 6 O at 1.70 to 2.04 Å, where Mg had 6 O at 2.02 to 2.14 Å.", "At a charge of 0, HSE06 leaves a force of 0.7 eV/Å, net of any in the perfect cell, on an atom of a localised state that misses being stable by 0.04 eV, so that state might gain up to some tenths of an eV by relaxing. With self-interaction taken out, the study in r²SCAN traps an electron 1.92 eV from the conduction-band bottom, at a charge of 0. Methods can differ by half an eV or more on such a carrier, even on one structure.", "HSE06 often makes so wide a gap too narrow, by a few tenths of an eV or, in the widest, by over 2 eV, so levels may lie further from one edge or both than is given, and one just inside the true gap may be missed."]}, "run_times": {"this_property": ["Our DFT code, r²SCAN single point (12 atoms, 60 k-points): 7 s on 4 vCPUs (AMD EPYC).", "Our DFT code, HSE06 single point with band energies (12 atoms, 45 k-points, bands at 2 k-points): 25 s on 16 vCPUs (AMD EPYC).", "Our DFT code, r²SCAN single point with band energies (12 atoms, 180 k-points, bands at 4 k-points): 11 s on 4 vCPUs (AMD EPYC).", "Our DFT code, r²SCAN DFPT Γ-point phonons, permittivity and Born charges with their ground state (12 atoms, 60 k-points, further k-points of its own for the field's response): 22 s on 16 vCPUs (AMD EPYC).", "pydefect, finite-size charge corrections, 22 runs: 2 to 4 s each on 4 vCPUs, summing to 59 s.", "Its runs, timed or not, include those on the perfect crystal, and the semilocal search for the defect's structures."]}}